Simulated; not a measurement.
{"series": "the step the O vacancy + H₂ → 2 H on its cations, at the O vacancy of amorphous HfO₂ in a stack of amorphous HfO₂ on amorphous InGaZn₄O₇, by its depth at interface 1, amorphous InGaZn₄O₇ under amorphous HfO₂", "what_changes": "its depth, and with it the local bonds and strain, which differ from site to site", "about": "These values are gathered from the members' own records, and the series may have further members that aren't given here. A pair of members is compared in the methods that have both. The methods disagree on it if two put it in opposite orders, each by more than any stated margin, and it's otherwise too close to tell if one is within that margin. Signs are counted likewise. A percentage is null where the mean size is within the margin. Agreement between methods doesn't show that they're right.", "quantities": [{"quantity": "the barrier from the start, in eV", "methods_and_checks": ["Plane-wave PAW DFT, with waves that fade out about a cutoff of 510 eV and end at 561, the one k-point (¼, ¼, ¼) and 0.01 eV of Gaussian smearing. A learned potential proposed each route, and r²SCAN and HSE06 each relaxed its ends and its elastic band, unless a member's note says otherwise. The other hybrids are single points on HSE06's path, and the other functionals on r²SCAN's. Each member has its own lowest route, so the partner atoms can differ, as well as what the series changes. A route has a start and an end. Each is this route's own local minimum, with the reactants or the products side by side, and their lowest form can lie well under it. A site alone was relaxed once from the clean stack's structure, with no search for lower forms. Against 10 measured activation energies of H₂'s reaction with dangling bonds and of the H's loss, with zero-point terms, HSE06 was 0.35 eV off on average (16% of their size). That missed our marks, but beat predicting no change between like cases. The others' mean misses were: HISS 0.36 eV (17%), r²SCAN 0.39 eV (18%). At the Si and Ge of a channel, its barriers counted from H₂ in the gas were on average 0.33 eV too low (21%), and its energies to free an H atom 0.48 eV too high (18%). Some of the measured barriers count from H₂ dissolved in the oxide, which could move that first error by 0.1 eV (6%) either way. Those are all in Si, SiGe, SiC or SiO₂, and no other material's, passivant's or step's energy was checked."], "members": [{"member": "at a depth of 0.2 Å (O236, which was bonded to two Hf and one Zn)", "note": "In HSE06 the path from the start has to climb at least 1.51 eV out of a well past the top, which is more than its barrier. So no rate is given that way. In HSE06 the path passes a well of at least 1.51 eV, so it is more than one step, and only one of its tops was climbed. In r²SCAN the path passes a well of at least 0.36 eV, so it is more than one step, and only one of its tops was climbed. The two paths differ in whether Zn24–O78 and Hf164–O233 change, so some of the functionals' spread may come from that.", "HSE06": 0.41, "HISS": 0.48, "r²SCAN": 0.39, "r²SCAN+rVV10": 0.4, "RPBE": 0.27}, {"member": "at a depth of 1.0 Å (O191, which was bonded to two Hf and one Zn)", "note": "The two paths differ in whether Hf169–O234 changes, so some of the functionals' spread may come from that.", "HSE06": 0.15, "HISS": 0.2, "r²SCAN": 0.07, "r²SCAN+rVV10": 0.07, "RPBE": 0.12}], "agreement": {"margin": 0.05, "all methods": {"on_each_member's_sign": {"agree": 2, "disagree": 0}, "on_each_pair's_order": {"agree": 1, "disagree": 0}}, "HISS against HSE06": {"on_each_member's_sign": {"agree": 2, "disagree": 0}, "on_each_pair's_order": {"agree": 1, "disagree": 0}, "mean_difference": 0.06, "mean_absolute_difference_as_percent_of_the_mean_size": 21.4, "mean_absolute_difference_in_changes_between_members_as_percent_of_their_mean_size": 7.7}, "r²SCAN against HSE06": {"on_each_member's_sign": {"agree": 2, "disagree": 0}, "on_each_pair's_order": {"agree": 1, "disagree": 0}, "mean_difference": -0.05, "mean_absolute_difference_as_percent_of_the_mean_size": 17.9, "mean_absolute_difference_in_changes_between_members_as_percent_of_their_mean_size": 23.1}, "r²SCAN+rVV10 against HSE06": {"on_each_member's_sign": {"agree": 2, "disagree": 0}, "on_each_pair's_order": {"agree": 1, "disagree": 0}, "mean_difference": -0.045, "mean_absolute_difference_as_percent_of_the_mean_size": 16.1, "mean_absolute_difference_in_changes_between_members_as_percent_of_their_mean_size": 26.9}, "RPBE against HSE06": {"on_each_member's_sign": {"agree": 2, "disagree": 0}, "on_each_pair's_order": {"agree": 1, "disagree": 0}, "mean_difference": -0.085, "mean_absolute_difference_as_percent_of_the_mean_size": 30.4, "mean_absolute_difference_in_changes_between_members_as_percent_of_their_mean_size": 42.3}}}, {"quantity": "the reverse barrier, in eV", "methods_and_checks": ["Plane-wave PAW DFT, with waves that fade out about a cutoff of 510 eV and end at 561, the one k-point (¼, ¼, ¼) and 0.01 eV of Gaussian smearing. A learned potential proposed each route, and r²SCAN and HSE06 each relaxed its ends and its elastic band, unless a member's note says otherwise. The other hybrids are single points on HSE06's path, and the other functionals on r²SCAN's. Each member has its own lowest route, so the partner atoms can differ, as well as what the series changes. A route has a start and an end. Each is this route's own local minimum, with the reactants or the products side by side, and their lowest form can lie well under it. A site alone was relaxed once from the clean stack's structure, with no search for lower forms. Against 10 measured activation energies of H₂'s reaction with dangling bonds and of the H's loss, with zero-point terms, HSE06 was 0.35 eV off on average (16% of their size). That missed our marks, but beat predicting no change between like cases. The others' mean misses were: HISS 0.36 eV (17%), r²SCAN 0.39 eV (18%). At the Si and Ge of a channel, its barriers counted from H₂ in the gas were on average 0.33 eV too low (21%), and its energies to free an H atom 0.48 eV too high (18%). Some of the measured barriers count from H₂ dissolved in the oxide, which could move that first error by 0.1 eV (6%) either way. Those are all in Si, SiGe, SiC or SiO₂, and no other material's, passivant's or step's energy was checked."], "members": [{"member": "at a depth of 0.2 Å (O236, which was bonded to two Hf and one Zn)", "note": "In HSE06 the path from the start has to climb at least 1.51 eV out of a well past the top, which is more than its barrier. So no rate is given that way. In HSE06 the path passes a well of at least 1.51 eV, so it is more than one step, and only one of its tops was climbed. In r²SCAN the path passes a well of at least 0.36 eV, so it is more than one step, and only one of its tops was climbed. The two paths differ in whether Zn24–O78 and Hf164–O233 change, so some of the functionals' spread may come from that.", "HSE06": 1.98, "HISS": 2.23, "r²SCAN": 1.93, "r²SCAN+rVV10": 1.9, "RPBE": 1.5}, {"member": "at a depth of 1.0 Å (O191, which was bonded to two Hf and one Zn)", "note": "The two paths differ in whether Hf169–O234 changes, so some of the functionals' spread may come from that.", "HSE06": 1.67, "HISS": 1.93, "r²SCAN": 1.57, "r²SCAN+rVV10": 1.54, "RPBE": 1.33}, {"member": "at a depth of 1.8 Å (O238, which was bonded to three Hf)", "note": "In HSE06 and r²SCAN an atom over 5 Å away moves by over 0.4 Å between the ends, so the energies may include a change in the stack itself. In r²SCAN another route's start, with the reactants placed otherwise, lies 0.23 eV under this one's, so the barrier from there is that much higher.", "HSE06": 1.67, "HISS": 1.94, "r²SCAN": 1.51, "r²SCAN+rVV10": 1.48, "RPBE": 1.29}], "agreement": {"margin": 0.05, "all methods": {"on_each_member's_sign": {"agree": 3, "disagree": 0}, "on_each_pair's_order": {"agree": 2, "disagree": 0, "too_close_to_tell": 1}}, "HISS against HSE06": {"on_each_member's_sign": {"agree": 3, "disagree": 0}, "on_each_pair's_order": {"agree": 2, "disagree": 0, "too_close_to_tell": 1}, "mean_difference": 0.26, "mean_absolute_difference_as_percent_of_the_mean_size": 14.7, "mean_absolute_difference_in_changes_between_members_as_percent_of_their_mean_size": 6.5}, "r²SCAN against HSE06": {"on_each_member's_sign": {"agree": 3, "disagree": 0}, "on_each_pair's_order": {"agree": 2, "disagree": 0, "too_close_to_tell": 1}, "mean_difference": -0.103, "mean_absolute_difference_as_percent_of_the_mean_size": 5.8, "mean_absolute_difference_in_changes_between_members_as_percent_of_their_mean_size": 35.5}, "r²SCAN+rVV10 against HSE06": {"on_each_member's_sign": {"agree": 3, "disagree": 0}, "on_each_pair's_order": {"agree": 2, "disagree": 0, "too_close_to_tell": 1}, "mean_difference": -0.133, "mean_absolute_difference_as_percent_of_the_mean_size": 7.5, "mean_absolute_difference_in_changes_between_members_as_percent_of_their_mean_size": 35.5}, "RPBE against HSE06": {"on_each_member's_sign": {"agree": 3, "disagree": 0}, "on_each_pair's_order": {"agree": 2, "disagree": 0, "too_close_to_tell": 1}, "mean_difference": -0.4, "mean_absolute_difference_as_percent_of_the_mean_size": 22.6, "mean_absolute_difference_in_changes_between_members_as_percent_of_their_mean_size": 45.2}}}, {"quantity": "the reaction energy, in eV", "methods_and_checks": ["Plane-wave PAW DFT, with waves that fade out about a cutoff of 510 eV and end at 561, the one k-point (¼, ¼, ¼) and 0.01 eV of Gaussian smearing. A learned potential proposed each route, and r²SCAN and HSE06 each relaxed its ends and its elastic band, unless a member's note says otherwise. The other hybrids are single points on HSE06's path, and the other functionals on r²SCAN's. Each member has its own lowest route, so the partner atoms can differ, as well as what the series changes. A route has a start and an end. Each is this route's own local minimum, with the reactants or the products side by side, and their lowest form can lie well under it. A site alone was relaxed once from the clean stack's structure, with no search for lower forms. Against 10 measured activation energies of H₂'s reaction with dangling bonds and of the H's loss, with zero-point terms, HSE06 was 0.35 eV off on average (16% of their size). That missed our marks, but beat predicting no change between like cases. The others' mean misses were: HISS 0.36 eV (17%), r²SCAN 0.39 eV (18%). At the Si and Ge of a channel, its barriers counted from H₂ in the gas were on average 0.33 eV too low (21%), and its energies to free an H atom 0.48 eV too high (18%). Some of the measured barriers count from H₂ dissolved in the oxide, which could move that first error by 0.1 eV (6%) either way. Those are all in Si, SiGe, SiC or SiO₂, and no other material's, passivant's or step's energy was checked."], "members": [{"member": "at a depth of 0.2 Å (O236, which was bonded to two Hf and one Zn)", "note": "In HSE06 the path from the start has to climb at least 1.51 eV out of a well past the top, which is more than its barrier. So no rate is given that way. In HSE06 the path passes a well of at least 1.51 eV, so it is more than one step, and only one of its tops was climbed. In r²SCAN the path passes a well of at least 0.36 eV, so it is more than one step, and only one of its tops was climbed. The two paths differ in whether Zn24–O78 and Hf164–O233 change, so some of the functionals' spread may come from that.", "HSE06": -1.57, "HISS": -1.75, "r²SCAN": -1.54, "r²SCAN+rVV10": -1.5, "RPBE": -1.22}, {"member": "at a depth of 1.0 Å (O191, which was bonded to two Hf and one Zn)", "note": "The two paths differ in whether Hf169–O234 changes, so some of the functionals' spread may come from that.", "HSE06": -1.52, "HISS": -1.73, "r²SCAN": -1.5, "r²SCAN+rVV10": -1.47, "RPBE": -1.2}], "agreement": {"margin": 0.05, "all methods": {"on_each_member's_sign": {"agree": 2, "disagree": 0}, "on_each_pair's_order": {"agree": 0, "disagree": 0, "too_close_to_tell": 1}}, "HISS against HSE06": {"on_each_member's_sign": {"agree": 2, "disagree": 0}, "on_each_pair's_order": {"agree": 0, "disagree": 0, "too_close_to_tell": 1}, "mean_difference": -0.195, "mean_absolute_difference_as_percent_of_the_mean_size": 12.6, "mean_absolute_difference_in_changes_between_members_as_percent_of_their_mean_size": 60.0}, "r²SCAN against HSE06": {"on_each_member's_sign": {"agree": 2, "disagree": 0}, "on_each_pair's_order": {"agree": 0, "disagree": 0, "too_close_to_tell": 1}, "mean_difference": 0.025, "mean_absolute_difference_as_percent_of_the_mean_size": 1.6, "mean_absolute_difference_in_changes_between_members_as_percent_of_their_mean_size": 20.0}, "r²SCAN+rVV10 against HSE06": {"on_each_member's_sign": {"agree": 2, "disagree": 0}, "on_each_pair's_order": {"agree": 0, "disagree": 0, "too_close_to_tell": 1}, "mean_difference": 0.06, "mean_absolute_difference_as_percent_of_the_mean_size": 3.9, "mean_absolute_difference_in_changes_between_members_as_percent_of_their_mean_size": 40.0}, "RPBE against HSE06": {"on_each_member's_sign": {"agree": 2, "disagree": 0}, "on_each_pair's_order": {"agree": 0, "disagree": 0, "too_close_to_tell": 1}, "mean_difference": 0.335, "mean_absolute_difference_as_percent_of_the_mean_size": 21.7, "mean_absolute_difference_in_changes_between_members_as_percent_of_their_mean_size": 60.0}}}, {"quantity": "the top's height over the separated reactants, with the site neutral, any molecule in the gas and any carrier at the band edge of amorphous InGaZn₄O₇, in eV", "methods_and_checks": ["Plane-wave PAW DFT, with waves that fade out about a cutoff of 510 eV and end at 561, the one k-point (¼, ¼, ¼) and 0.01 eV of Gaussian smearing. A learned potential proposed each route, and r²SCAN and HSE06 each relaxed its ends and its elastic band, unless a member's note says otherwise. The other hybrids are single points on HSE06's path, and the other functionals on r²SCAN's. Each member has its own lowest route, so the partner atoms can differ, as well as what the series changes. A route has a start and an end. Each is this route's own local minimum, with the reactants or the products side by side, and their lowest form can lie well under it. A site alone was relaxed once from the clean stack's structure, with no search for lower forms. Against 10 measured activation energies of H₂'s reaction with dangling bonds and of the H's loss, with zero-point terms, HSE06 was 0.35 eV off on average (16% of their size). That missed our marks, but beat predicting no change between like cases. The others' mean misses were: HISS 0.36 eV (17%), r²SCAN 0.39 eV (18%). At the Si and Ge of a channel, its barriers counted from H₂ in the gas were on average 0.33 eV too low (21%), and its energies to free an H atom 0.48 eV too high (18%). Some of the measured barriers count from H₂ dissolved in the oxide, which could move that first error by 0.1 eV (6%) either way. Those are all in Si, SiGe, SiC or SiO₂, and no other material's, passivant's or step's energy was checked."], "members": [{"member": "at a depth of 0.2 Å (O236, which was bonded to two Hf and one Zn)", "note": "In HSE06 the path from the start has to climb at least 1.51 eV out of a well past the top, which is more than its barrier. So no rate is given that way. In HSE06 the path passes a well of at least 1.51 eV, so it is more than one step, and only one of its tops was climbed. In r²SCAN the path passes a well of at least 0.36 eV, so it is more than one step, and only one of its tops was climbed. The two paths differ in whether Zn24–O78 and Hf164–O233 change, so some of the functionals' spread may come from that.", "HSE06": 1.0, "HISS": 1.0, "r²SCAN": 0.9, "r²SCAN+rVV10": 0.77, "RPBE": 1.26}, {"member": "at a depth of 1.0 Å (O191, which was bonded to two Hf and one Zn)", "note": "The two paths differ in whether Hf169–O234 changes, so some of the functionals' spread may come from that.", "HSE06": 0.65, "HISS": 0.64, "r²SCAN": 0.47, "r²SCAN+rVV10": 0.34, "RPBE": 0.99}], "agreement": {"margin": 0.05, "all methods": {"on_each_member's_sign": {"agree": 2, "disagree": 0}, "on_each_pair's_order": {"agree": 1, "disagree": 0}}, "HISS against HSE06": {"on_each_member's_sign": {"agree": 2, "disagree": 0}, "on_each_pair's_order": {"agree": 1, "disagree": 0}, "mean_difference": -0.005, "mean_absolute_difference_as_percent_of_the_mean_size": 0.6, "mean_absolute_difference_in_changes_between_members_as_percent_of_their_mean_size": 2.9}, "r²SCAN against HSE06": {"on_each_member's_sign": {"agree": 2, "disagree": 0}, "on_each_pair's_order": {"agree": 1, "disagree": 0}, "mean_difference": -0.14, "mean_absolute_difference_as_percent_of_the_mean_size": 17.0, "mean_absolute_difference_in_changes_between_members_as_percent_of_their_mean_size": 22.9}, "r²SCAN+rVV10 against HSE06": {"on_each_member's_sign": {"agree": 2, "disagree": 0}, "on_each_pair's_order": {"agree": 1, "disagree": 0}, "mean_difference": -0.27, "mean_absolute_difference_as_percent_of_the_mean_size": 32.7, "mean_absolute_difference_in_changes_between_members_as_percent_of_their_mean_size": 22.9}, "RPBE against HSE06": {"on_each_member's_sign": {"agree": 2, "disagree": 0}, "on_each_pair's_order": {"agree": 1, "disagree": 0}, "mean_difference": 0.3, "mean_absolute_difference_as_percent_of_the_mean_size": 36.4, "mean_absolute_difference_in_changes_between_members_as_percent_of_their_mean_size": 22.9}}}]}